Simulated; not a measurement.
{"formula": "CaAsO3", "space_group": "P-1", "property": "Seebeck coefficient against doping and temperature", "of": {"carriers": "electrons"}, "method": {"name": "Boltzmann equation at a constant relaxation time, on r²SCAN's bands with spin–orbit coupling", "program": "The DFT code and BoltzTraP2 26.3.1", "known_error": "In our only tests with gaps over 1 eV in r²SCAN, on three oxides and TiCoSb, whose gaps reach 2.2 eV, it fell short of all 14 measured coefficients, typically by a third."}, "notes": ["BoltzTraP2 interpolated the bands from 339 k-points that symmetry leaves distinct, and misses further points near the edges by about 1 meV.", "Each mass is that of one parabolic band with as many electrons and the same conductivity or Seebeck coefficient.", "The values without an axis are for grains of all orientations side by side. In so low a symmetry the axes are the conductivity's principal ones, which are found anew at each doping and temperature.", "While one sign of carrier conducts, the coefficient depends on how the relaxation time changes with energy, and not on its length. The second set of values has scattering in proportion to the density of states, which in doped crystals missed measurements by more, nearly always falling short, and sometimes had the wrong sign.", "Doping only moves the Fermi level in the static crystal's bands, which is crude at 10²¹ per cm³. Phonon drag and polarons are left out, and whether the crystal can be so doped or so heated isn't calculated.", "The remaining notes are on the crystal's structure and ground state.", "The gap in r²SCAN is typically 20 to 30% too narrow, by our tests."], "caution": "Some of these results are doubtful; see the notes after them.", "values": {"net_doping_per_cm3": [1e+18, 1e+19, 1e+20, 1e+21], "seebeck_coefficient_microvolt_per_K": {"300 K": [-645, -447, -253, -93], "600 K": [-734, -536, -339, -155], "900 K": [-777, -579, -381, -188]}, "seebeck_coefficient_with_scattering_by_density_of_states_microvolt_per_K": {"300 K": [-591, -393, -200, -38], "600 K": [-690, -492, -296, -129], "900 K": [-755, -557, -361, -181]}, "seebeck_coefficient_by_axis_microvolt_per_K": {"best conducting": {"300 K": [-645, -447, -252, -95], "600 K": [-738, -540, -343, -161], "900 K": [-783, -584, -387, -194]}, "second": {"300 K": [-641, -443, -248, -81], "600 K": [-717, -518, -321, -134], "900 K": [-758, -560, -362, -177]}, "third": {"300 K": [-655, -457, -264, -107], "600 K": [-751, -552, -355, -166], "900 K": [-787, -588, -390, -183]}}, "conductivity_over_relaxation_time_1e18_per_ohm_m_s": {"300 K": [0.012, 0.12, 1.2, 8.8], "600 K": [0.0086, 0.086, 0.84, 7.2], "900 K": [0.0071, 0.07, 0.7, 6.3]}, "conductivity_over_relaxation_time_by_axis_1e18_per_ohm_m_s": {"best conducting": {"300 K": [0.019, 0.19, 1.9, 14], "600 K": [0.014, 0.14, 1.4, 12], "900 K": [0.012, 0.12, 1.2, 11]}, "second": {"300 K": [0.011, 0.11, 1.0, 7.5], "600 K": [0.0071, 0.071, 0.7, 5.6], "900 K": [0.0053, 0.053, 0.52, 4.6]}, "third": {"300 K": [0.0055, 0.055, 0.54, 4.5], "600 K": [0.0044, 0.044, 0.44, 3.9], "900 K": [0.0039, 0.039, 0.38, 3.5]}}, "fermi_level_above_the_conduction_band_bottom_eV": {"300 K": [-0.13, -0.07, -0.01, 0.08], "600 K": [-0.33, -0.21, -0.09, 0.05], "900 K": [-0.54, -0.36, -0.18, 0.02]}, "conductivity_mass_in_electron_masses": {"300 K": [2.4, 2.4, 2.4, 3.2], "600 K": [3.3, 3.3, 3.3, 3.9], "900 K": [4.0, 4.0, 4.0, 4.4]}, "seebeck_mass_in_electron_masses": {"300 K": [3.2, 3.2, 3.2, 3.3], "600 K": [3.2, 3.2, 3.2, 3.2], "900 K": [3.0, 3.0, 3.0, 2.9]}, "highest_power_factor_over_relaxation_time_1e10_W_per_m_K2_s": {"300 K": 9.1, "600 K": 17, "900 K": 22}, "doping_at_that_power_factor_per_cm3": {"300 K": 3e+20, "600 K": 8e+20, "900 K": 1e+21}, "seebeck_coefficient_at_that_power_factor_microvolt_per_K": {"300 K": -158, "600 K": -172, "900 K": -188}, "gap_of_these_bands_eV": 4.41}, "structure": {"cell": {"a": 6.812, "b": 6.866, "c": 6.742, "alpha": 94.02, "beta": 109.9, "gamma": 99.83}, "sites": [["Ca", "2i", 0.2476, 0.3464, 0.3092], ["Ca", "2i", 0.2501, 0.8794, 0.5956], ["As", "2i", 0.2764, 0.3659, 0.7922], ["As", "2i", 0.2823, 0.8298, 0.1296], ["O", "2i", 0.1176, 0.8189, 0.8787], ["O", "2i", 0.1187, 0.201, 0.5649], ["O", "2i", 0.1945, 0.6601, 0.2623], ["O", "2i", 0.3489, 0.0471, 0.2938], ["O", "2i", 0.3962, 0.5377, 0.6701], ["O", "2i", 0.4698, 0.1887, 0.8778]], "relaxed_in": "r²SCAN", "starting_structure": "a guess, made by putting other elements into another crystal's structure, and relaxing or resizing it with learned potentials"}, "ground_state": {"method": "r²SCAN", "program": "dft", "energy_above_hull_meV_per_atom": 0, "magnetic_order": "none"}, "notes_on_the_results": {"notes": ["The bands have a gap of 4.41 eV, against a gap of 4.41 eV without spin–orbit coupling.", "Within 0.3 eV of their bottom, the conduction bands have minima at a point near k = (−0.18, 0.4, 0.02) (2 valleys) and at the zone-boundary point k = (0.5, 0, 0) (one valley, 0.22 eV higher). Here k is in the reciprocal axes of the conventional cell. Valleys with a barrier of under 15 meV between them count as one.", "The highest power factor is sought among the dopings of 10¹⁷ to 10²¹ per cm³ that give the coefficient the carriers' own sign, and leave the Fermi level within 0.5 eV of the gap. At 900 K it is still rising at one of those limits."]}, "run_times": {"this_property": ["r²SCAN+SOC single point with band energies, 3 runs (20 atoms, 36 k-points): from 55 s (bands at 76 k-points) to 2.3 min (bands at 151 k-points) on 16 vCPUs (AMD EPYC), summing to 4.5 min.", "BoltzTraP2, band interpolation and Boltzmann transport (20 atoms, 11 bands, 339 irreducible k-points): 3 s on 4 vCPUs (AMD EPYC).", "BoltzTraP2, band interpolation and search for valleys (20 atoms, 11 bands, 339 irreducible k-points): 2 s on 4 vCPUs (AMD EPYC).", "Together these used 73 vCPU-minutes."]}}